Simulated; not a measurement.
{"formula": "Na3Cr3USe8", "space_group": "R-3m", "property": "band gap", "method": {"name": "HSE06, without phonons or spin–orbit coupling", "program": "dft", "known_error": "We have no test on such magnets, and in our tests on four magnetic dioxides of actinides HSE06 missed the measured gap by 0.3 eV on average."}, "notes": ["The least direct gap is taken within one spin.", "HSE06 can open a false gap in a magnetic chalcogenide, pnictide or intermetallic compound of V, Cr, Fe, Co or Ni that is really a metal, or make a real gap far too wide: in one of our tests three times the measured one.", "HSE06 with spin–orbit coupling isn't set up here for magnets.", "Spin–orbit coupling, which is left out, splits a partly filled f shell, and may change this gap markedly.", "Coordinates of k are in the reciprocal axes of the conventional cell.", "The remaining notes are on the crystal's structure and ground state.", "A partly filled 5f shell has several states in r²SCAN, and a calculation can end in one that is up to 0.1 eV per atom above the lowest, with another gap and another ranking of the magnetic orders.", "The ground state's moments on uranium are the spins alone, without the orbital moments that spin–orbit coupling brings. The real moments on uranium, and their order, may be quite different, or they may vanish.", "r²SCAN puts the filled 5f levels of uranium too high and the empty ones too low, so the real gap may be much wider than r²SCAN's.", "r²SCAN can choose the wrong magnetic order, or give one to a crystal that really has none."], "caution": "The crystal's structure or ground state is in some doubt; see the notes after the results.", "structure": {"cell": {"a": 7.607, "c": 20.602}, "sites": [["Na", "9d", 0.5, 0, 0.5], ["Cr", "9e", 0.5, 0, 0], ["U", "3a", 0, 0, 0], ["Se", "6c", 0, 0, 0.267], ["Se", "18h", 0.1539, 0.8461, 0.5941]], "relaxed_in": "r²SCAN", "starting_structure": "a calculated one from the Alexandria database"}, "values": {"band_gap_eV": 1.28, "gap_type": "indirect", "valence_top_at": "Γ", "conduction_bottom_at": "zone-boundary point k = (0, 0.5, 1)", "least_direct_gap_eV": 1.55, "least_direct_gap_at": "zone-boundary point k = (0, 0.5, 1)", "band_gap_with_spin_orbit_eV": null}, "ground_state": {"method": "r²SCAN", "program": "dft", "energy_above_hull_meV_per_atom": 31, "band_gap_eV": 0.34, "band_gap_with_spin_orbit_eV": 0.0, "magnetic_order": "ferromagnetic", "kind_of_order_is_decided_in_this_method": false}, "notes_on_the_results": {"notes": ["Both edges belong to the majority spin.", "The remaining notes are on the crystal's structure and ground state.", "The magnetic order is undecided, since the lowest states are too close to rank with confidence."]}, "run_times": {"this_property": ["HSE06 single point with band energies, 2 runs (15 atoms, 25 k-points, bands at 4 k-points, spin-polarised): 4.6 to 11 min each on 16 vCPUs (Intel Xeon).", "PBEsol+U single point, 6 runs (15 atoms, 2×2×2 k-mesh, spin-polarised): 26 s to 1.7 min each on 4 vCPUs (Intel Xeon), summing to 5.5 min.", "PBEsol+U search for the lowest filling of the orbitals (15 atoms, 2×2×2 k-mesh, spin-polarised, light settings): 5.7 min on 4 vCPUs (Intel Xeon).", "Together these used 4.8 vCPU-hours."]}}